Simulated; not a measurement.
{"material": "amorphous SiO₂/largely crystalline HfO₂ with an oxide layer of 75% Sn and 25% C", "family": "dipole layers between amorphous silica and largely crystalline hafnia", "design": {"dopant": "C", "codopant": "Sn", "share": 75}, "added_cations_1e14_per_cm2": {"C": 1.81, "Sn": 5.44}, "method": "Learned potentials made this structure. NEP89 quenched the two films, and PET-MAD relaxed them, and then, with every mass set to 25 u, melted the middle of the stack at 5000 K, held it at 3200 K for 4.5 ps, cooled it to 1400 K in 9 ps and then to 100 K, and relaxed it. r²SCAN at 500 eV (PAW, Γ point, dipole correction) then relaxed it for up to 12 steps, towards 0.12 eV/Å. Atoms tagged 0 stayed where the potentials put them, and those tagged 2 moved as one body. The undoped stacks' and crystalline oxides' values were calculated beforehand in the DFT code, with the same PAW files. A threshold shift is the vacuum step of a blank, which is the same stack with a layer of HfO₂, less this stack's. In trials with C alone, no chain of bonds joined the silica to the hafnia in 12 of 16 cells. The shift of such a cell is that of two separate faces with the oxide between them, and not of a bonded gate stack. About half of the carbon was free CO₂.", "check_against_measurements": "This method missed its check: for six elements, differences between mean shifts were 0.32 V off, where 0.25 was allowed and predicting no change gives 0.44. That supports a large change's direction, and not its size. The other quantities are unchecked. No measured shift was compared for C. No measured shift was compared for Sn.", "limits": "There is no silicon channel, gate metal or fixed charge, and the layer was put at the interface by hand. The potentials have no explicit long-range electrostatics. PET-MAD's energies favour large dipoles more than r²SCAN's do, so it probably exaggerates differences between layers. The slab's free faces can set its gap. The melt's height is fixed by an assumed volume for each oxide, which the added thickness mostly repeats.", "note": "This is one small glass. Its step scatters from glass to glass by 0.6 to 1.2 V, depending on the layer, so only the mean of many is a prediction. A state's shares are as the DFT code divides it among the atoms, and another division would give other shares.", "zero_of_the_shifts": "The blank only adds HfO₂ to HfO₂, which should shift nothing, yet its vacuum step lies 0.26 ± 0.05 V from that of the stack with no layer, for an unknown cause. So the zero of these shifts is unsure by about that much, and those from the blank were mostly more negative than the measured ones. This layer's mean shift is negative from the blank and positive from the stack with no layer, so the calculation doesn't show which way it moves a threshold.", "threshold_shift_of_all_cells_V": {"mean": -0.036, "standard_error": 0.083, "cells": 109, "mean_from_the_stack_with_no_layer": 0.243}, "r2SCAN": {"vacuum_step_hafnia_less_silica_eV": -1.43, "slab_gap_eV": 2.865, "highest_filled_state_shares": {"O": 0.95, "Si": 0.0, "Hf": 0.05, "Sn": 0.0, "C": 0.0}, "lowest_empty_state_shares": {"O": 0.56, "Si": 0.02, "Hf": 0.03, "Sn": 0.38, "C": 0.01}, "threshold_shift_V": 0.154, "largest_force_left_eV_per_angstrom": 1.099, "dopants": {"C": {"effective_coordination_number": 2.93, "oxygen_bond_angstrom": 1.282, "share_of_its_oxygens_on_Si": 0.17, "share_of_its_oxygens_on_Hf": 0.17}, "Sn": {"effective_coordination_number": 4.54, "oxygen_bond_angstrom": 2.009, "share_of_its_oxygens_on_Si": 0.39, "share_of_its_oxygens_on_Hf": 0.35}}, "Si_O_Si_bridges": 42, "oxygens_on_one_Si": 12, "O_O_bonds": 0}, "structure_from_the_learned_potentials": {"cell_angstrom": [10.5, 10.5, 30.0], "elements": "O O O O O O Si O Si Si Si O O O O O Si Si Si O O O O O O Si Si Si O O O Si O O O O Si O O O O Si O O O O Si Si O O Si Si O O Si O O O O O Si Si Si Si O O O Si O O O Si O O Hf O O Hf Hf Hf O O O Hf O O O O Hf O O O Hf O O Hf O O O O Hf O Hf O O Hf O O O O O O Hf Hf Hf O Hf Hf O O O Hf Hf O Hf O O O Hf O Hf O O O O O O O O Hf Hf O O Hf Sn O C O O O O Sn O Sn Sn O O O O O O C O Sn O O Sn O", "tags": "010001100100101110101101100111011110100001101111011100001100000110101010222211121121122122122121222111221222211122111111122211121211212121222211111111111111111111111111", "positions_angstrom": [[2.609, 7.785, 8.499], [9.033, 5.89, 12.085], [5.663, 5.964, 8.716], [4.306, 8.141, 6.551], [8.296, 1.01, 6.387], [9.273, 8.402, 11.696], [7.887, 0.564, 11.341], [8.242, 5.737, 7.711], [5.286, 4.387, 8.65], [9.051, 4.359, 11.575], [10.488, 8.053, 6.665], [6.395, 3.799, 7.64], [1.508, 2.387, 13.579], [2.153, 3.563, 5.931], [5.302, 3.52, 10.011], [1.024, 9.673, 9.902], [4.461, 4.985, 13.172], [8.825, 5.439, 6.224], [1.276, 8.099, 9.39], [3.838, 4.085, 7.988], [4.719, 0.311, 10.791], [3.613, 5.687, 11.903], [0.274, 1.742, 6.22], [7.53, 4.271, 11.009], [9.201, 8.488, 14.425], [6.728, 1.001, 6.718], [0.624, 3.317, 6.465], [3.087, 8.444, 14.19], [7.696, 6.995, 10.038], [4.586, 8.526, 14.938], [6.477, 1.127, 8.345], [5.783, 0.132, 9.533], [5.349, 5.967, 14.067], [7.147, 10.087, 10.292], [5.358, 0.219, 13.391], [6.797, 8.0, 7.735], [0.845, 3.522, 9.599], [1.538, 8.068, 6.147], [9.853, 0.628, 8.415], [2.889, 5.972, 6.476], [6.051, 10.086, 6.294], [2.093, 5.659, 11.266], [1.111, 1.916, 9.919], [4.785, 4.361, 5.571], [3.368, 9.146, 12.713], [2.035, 4.481, 10.13], [4.184, 0.032, 12.315], [0.187, 0.576, 9.778], [9.567, 6.902, 5.927], [9.477, 0.902, 10.9], [9.406, 9.289, 13.051], [8.168, 7.183, 11.599], [9.976, 4.324, 5.895], [4.895, 9.647, 8.615], [7.15, 6.618, 8.528], [6.222, 2.207, 5.734], [1.066, 5.182, 12.431], [1.496, 7.067, 10.635], [7.487, 4.775, 5.462], [0.604, 3.731, 8.019], [3.409, 4.463, 6.454], [5.507, 8.925, 7.297], [6.265, 3.812, 6.02], [6.264, 3.343, 11.299], [2.419, 6.988, 14.204], [0.049, 7.833, 8.316], [9.319, 3.281, 12.76], [2.859, 7.511, 6.915], [9.983, 4.004, 10.31], [9.984, 9.557, 6.316], [8.234, 0.008, 12.837], [9.77, 0.587, 6.808], [8.891, 3.704, 22.524], [1.898, 8.955, 22.531], [7.142, 10.369, 23.01], [3.642, 1.309, 24.538], [0.152, 5.001, 20.934], [3.724, 0.704, 18.878], [1.78, 3.798, 20.293], [5.393, 2.456, 24.112], [6.917, 9.396, 15.604], [10.273, 2.391, 17.788], [3.647, 9.0, 24.49], [8.831, 8.652, 16.407], [6.209, 1.955, 15.432], [1.895, 6.233, 22.722], [7.144, 6.56, 24.534], [0.196, 10.109, 20.82], [7.143, 5.119, 23.008], [1.894, 3.705, 22.527], [2.229, 2.05, 19.359], [5.396, 3.702, 22.526], [3.643, 10.368, 23.013], [6.919, 7.573, 20.071], [8.893, 8.953, 22.528], [5.282, 8.65, 20.508], [0.145, 6.559, 24.536], [5.392, 0.982, 22.724], [7.144, 1.31, 24.534], [7.201, 4.959, 20.961], [8.91, 8.934, 20.319], [8.842, 0.124, 19.158], [8.892, 2.456, 24.109], [3.645, 3.751, 24.484], [0.077, 7.642, 20.242], [1.896, 7.704, 24.114], [1.894, 0.983, 22.723], [0.143, 1.311, 24.536], [3.645, 6.558, 24.534], [5.102, 2.087, 19.412], [3.64, 7.608, 20.505], [1.438, 4.884, 18.687], [0.144, 10.37, 23.012], [3.644, 5.119, 23.008], [6.94, 0.886, 19.304], [7.374, 6.94, 16.369], [5.556, 3.928, 20.245], [1.389, 8.943, 16.956], [8.683, 7.989, 18.404], [10.436, 2.503, 20.445], [8.943, 5.246, 18.748], [5.394, 7.705, 24.11], [1.894, 2.456, 24.112], [0.143, 9.001, 24.487], [1.957, 8.678, 20.328], [5.458, 9.949, 18.972], [7.125, 10.089, 20.932], [8.894, 0.98, 22.722], [0.253, 6.418, 18.589], [5.392, 8.953, 22.525], [0.262, 1.041, 19.128], [1.846, 10.129, 18.674], [5.394, 6.231, 22.719], [6.931, 1.858, 11.436], [7.141, 9.002, 24.484], [3.554, 10.18, 20.769], [7.144, 3.753, 24.486], [3.663, 4.494, 20.784], [0.141, 3.752, 24.483], [0.143, 5.12, 23.009], [8.894, 7.705, 24.113], [8.894, 6.232, 22.722], [0.049, 7.393, 16.716], [8.948, 3.937, 20.424], [10.205, 1.562, 13.127], [5.846, 5.08, 18.656], [2.613, 1.659, 13.639], [9.595, 1.506, 14.973], [0.27, 4.676, 15.572], [7.741, 3.346, 16.227], [2.2, 9.322, 15.211], [5.223, 0.102, 15.381], [10.219, 9.981, 16.997], [1.646, 5.168, 14.284], [9.768, 3.062, 16.085], [3.194, 1.429, 14.687], [0.272, 10.176, 13.013], [7.231, 1.464, 17.334], [1.918, 7.666, 18.455], [3.009, 1.227, 12.45], [3.375, 4.285, 14.17], [7.049, 2.244, 16.335], [4.087, 0.395, 16.956], [7.291, 6.395, 18.425], [7.442, 2.596, 20.144], [7.027, 7.587, 12.692], [6.382, 7.547, 14.61], [5.399, 3.777, 12.58]]}, "structure_after_r2SCAN": {"cell_angstrom": [10.5, 10.5, 30.0], "elements": "O O O O O O Si O Si Si Si O O O O O Si Si Si O O O O O O Si Si Si O O O Si O O O O Si O O O O Si O O O O Si Si O O Si Si O O Si O O O O O Si Si Si Si O O O Si O O O Si O O Hf O O Hf Hf Hf O O O Hf O O O O Hf O O O Hf O O Hf O O O O Hf O Hf O O Hf O O O O O O Hf Hf Hf O Hf Hf O O O Hf Hf O Hf O O O Hf O Hf O O O O O O O O Hf Hf O O Hf Sn O C O O O O Sn O Sn Sn O O O O O O C O Sn O O Sn O", "tags": "010001100100101110101101100111011110100001101111011100001100000110101010222211121121122122122121222111221222211122111111122211121211212121222211111111111111111111111111", "positions_angstrom": [[2.609, 7.785, 8.499], [9.125, 6.059, 11.974], [5.663, 5.964, 8.716], [4.306, 8.141, 6.551], [8.296, 1.01, 6.387], [9.33, 8.607, 11.529], [7.851, 0.68, 11.312], [8.242, 5.737, 7.711], [5.286, 4.387, 8.65], [9.039, 4.497, 11.55], [10.488, 8.053, 6.665], [6.395, 3.799, 7.64], [1.625, 2.586, 13.551], [2.153, 3.563, 5.931], [5.303, 3.569, 10.022], [1.023, 9.708, 9.891], [4.472, 5.081, 13.131], [8.825, 5.439, 6.224], [1.273, 8.132, 9.382], [3.838, 4.085, 7.988], [4.614, 0.606, 10.577], [3.616, 5.711, 11.834], [0.274, 1.742, 6.22], [7.48, 4.443, 11.087], [9.271, 8.635, 14.18], [6.728, 1.001, 6.718], [0.624, 3.317, 6.465], [3.111, 8.55, 13.747], [7.757, 7.068, 9.97], [4.575, 8.604, 14.564], [6.477, 1.127, 8.345], [5.754, 0.19, 9.486], [5.464, 6.074, 13.883], [7.033, 10.156, 10.365], [5.331, 0.315, 13.104], [6.797, 8.0, 7.735], [0.809, 3.541, 9.6], [1.538, 8.068, 6.147], [9.853, 0.628, 8.415], [2.889, 5.972, 6.476], [6.051, 10.086, 6.294], [2.091, 5.687, 11.22], [1.08, 1.949, 9.946], [4.785, 4.361, 5.571], [3.426, 9.188, 12.256], [2.002, 4.512, 10.094], [4.136, 0.156, 12.053], [0.156, 0.606, 9.791], [9.567, 6.902, 5.927], [9.394, 0.956, 10.806], [9.44, 9.521, 12.869], [8.26, 7.348, 11.486], [9.976, 4.324, 5.895], [4.895, 9.647, 8.615], [7.15, 6.618, 8.528], [6.222, 2.207, 5.734], [1.069, 5.177, 12.38], [1.485, 7.103, 10.631], [7.487, 4.775, 5.462], [0.604, 3.731, 8.019], [3.409, 4.463, 6.454], [5.507, 8.925, 7.297], [6.265, 3.812, 6.02], [6.249, 3.444, 11.32], [2.406, 7.129, 13.912], [0.049, 7.833, 8.316], [9.276, 3.452, 12.775], [2.859, 7.511, 6.915], [9.933, 4.038, 10.287], [9.984, 9.557, 6.316], [8.218, 0.163, 12.822], [9.77, 0.587, 6.808], [9.065, 3.908, 21.91], [2.072, 9.159, 21.917], [7.315, 10.572, 22.396], [3.815, 1.513, 23.924], [0.261, 5.165, 20.258], [3.806, 0.896, 18.387], [1.949, 3.995, 19.684], [5.567, 2.66, 23.498], [6.892, 9.552, 15.355], [9.807, 2.833, 17.927], [3.821, 9.204, 23.876], [9.04, 8.908, 16.095], [5.882, 2.127, 15.26], [2.068, 6.437, 22.108], [7.318, 6.763, 23.92], [0.295, 10.294, 20.275], [7.317, 5.322, 22.394], [2.068, 3.909, 21.913], [2.294, 2.286, 18.62], [5.57, 3.906, 21.911], [3.816, 10.572, 22.399], [7.059, 7.771, 19.466], [9.067, 9.157, 21.914], [5.458, 8.874, 19.892], [0.318, 6.763, 23.922], [5.566, 1.185, 22.11], [7.317, 1.514, 23.92], [7.459, 5.146, 20.261], [9.058, 9.054, 19.779], [8.964, 0.183, 18.559], [9.066, 2.66, 23.495], [3.818, 3.955, 23.87], [0.296, 7.812, 19.741], [2.069, 7.908, 23.5], [2.068, 1.187, 22.109], [0.316, 1.515, 23.922], [3.819, 6.761, 23.92], [5.24, 2.282, 18.733], [3.84, 7.808, 19.94], [1.608, 5.093, 18.085], [0.317, 10.574, 22.398], [3.818, 5.322, 22.394], [7.099, 1.067, 18.736], [7.541, 7.116, 15.998], [5.744, 4.061, 19.67], [1.683, 9.27, 16.467], [8.996, 7.963, 17.983], [10.757, 2.582, 20.166], [9.107, 5.278, 17.939], [5.568, 7.909, 23.496], [2.067, 2.66, 23.498], [0.316, 9.205, 23.873], [2.125, 8.815, 19.783], [5.612, 10.194, 18.357], [7.27, 10.244, 20.335], [9.067, 1.184, 22.108], [0.422, 6.648, 18.007], [5.566, 9.157, 21.911], [0.37, 1.203, 18.753], [1.936, 10.32, 18.307], [5.568, 6.434, 22.105], [6.946, 1.991, 11.426], [7.315, 9.206, 23.87], [3.749, 10.398, 20.2], [7.317, 3.956, 23.872], [3.833, 4.645, 20.175], [0.314, 3.956, 23.869], [0.317, 5.324, 22.395], [9.068, 7.909, 23.499], [9.068, 6.436, 22.108], [0.286, 7.716, 16.205], [9.177, 3.959, 19.736], [10.252, 1.849, 13.312], [5.98, 5.18, 18.058], [2.698, 1.822, 13.542], [9.803, 2.015, 15.182], [0.208, 5.036, 15.499], [7.464, 3.612, 15.724], [2.223, 9.577, 14.595], [5.138, 0.146, 15.068], [10.473, 10.25, 16.526], [1.645, 5.336, 14.22], [9.47, 3.668, 16.192], [3.369, 1.644, 14.542], [0.253, 10.494, 12.919], [7.466, 1.639, 16.79], [2.115, 7.853, 17.912], [2.943, 1.292, 12.367], [3.404, 4.52, 14.238], [6.926, 2.445, 15.924], [3.785, 0.056, 16.557], [7.445, 6.462, 17.951], [7.517, 2.702, 19.74], [7.098, 7.768, 12.528], [6.43, 7.701, 14.389], [5.336, 3.799, 12.591]]}, "run_times": ["melt and quench of 2 cells with the learned potential PET-MAD, 64 runs (168 atoms): 2,251 to 5,944 s each on 4 vCPUs (AMD EPYC, Intel Xeon).", "r²SCAN relaxation, 119 runs (168 atoms): 182 to 920 s each on 16 vCPUs (AMD EPYC, Intel Xeon).", "HSE06 single point, 4 runs (168 atoms): 528 to 928 s each on 16 vCPUs (AMD EPYC, Intel Xeon)."]}